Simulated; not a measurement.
{"formula": "CoF2", "space_group": "Pa-3", "property": "infrared spectrum", "method": {"name": "r²SCAN+U (U = 2.3 eV on Co), from the harmonic vibrations at Γ and the Born charges, with those charges from Berry phases, and with the electronic permittivity in HSE06", "program": "dft", "known_error": "In our tests of r²SCAN on 200 measured infrared and Raman lines of 41 crystals, half of the frequencies were within 1.6% and nine in ten within 7%, soft ones worst, but no intensity was compared with a measurement; none of those tests was on a magnet."}, "notes": ["In our tests HSE06's electronic permittivity was 5% below the measured one in MnO, and 7 to 25% below PBEsol+U's in four oxides.", "By symmetry, the optical modes are Ag + Eg + 3Tg, seen in Raman spectra alone; 5Tu, seen in infrared spectra alone; and 2Au + 2Eu, seen in neither.", "Only a few kinds of bond are examined in naming a mode's motion, so it may also stretch others.", "The magnetic order has less symmetry than the atoms, and the modes are averaged over its domains, so any splitting that it causes is left out.", "The lines are at their harmonic, transverse frequencies. Stability away from Γ wasn't calculated. Intensities are areas, averaged over directions and for a mole of the formula as it's written. A relative one has the largest as 100, and is null where symmetry forbids the line. Only the main shares of the kinetic energy are given.", "The remaining notes are on the crystal's structure and ground state.", "In our tests on five chlorides and bromides, the gap in r²SCAN with a U was up to 1.5 eV too narrow. We have tested no fluoride, whose gap may be several eV too narrow.", "r²SCAN+U can choose the wrong magnetic order, or give one to a crystal that really has none."], "caution": "The crystal's structure or ground state is in some doubt; see the notes after the results.", "structure": {"cell": {"a": 5.052}, "sites": [["Co", "4a", 0, 0, 0], ["F", "8c", 0.3342, 0.3342, 0.3342]], "relaxed_in": "r²SCAN+U (U = 2.3 eV on Co)", "starting_structure": "a calculated one from the Materials Cloud three-dimensional crystals database, as copied in the data set Massive Atomic Diversity"}, "values": {"infrared_active_lines": 5, "strongest_line_cm-1": 333, "its_intensity_km_per_mol": 468, "total_intensity_km_per_mol": 695, "highest_polar_longitudinal_frequency_cm-1": 511, "lines": [{"frequency_cm-1": 81, "symmetry": "Tu", "relative_intensity": 10, "raman_active": false, "kinetic_energy": "Co 54%, F 46%"}, {"frequency_cm-1": 126, "symmetry": "Ag", "relative_intensity": null, "raman_active": true, "kinetic_energy": "F 100%"}, {"frequency_cm-1": 164, "symmetry": "Au", "relative_intensity": null, "raman_active": false, "kinetic_energy": "Co 95%"}, {"frequency_cm-1": 182, "symmetry": "Eu", "relative_intensity": null, "raman_active": false, "kinetic_energy": "Co 88%"}, {"frequency_cm-1": 203, "symmetry": "Tg", "relative_intensity": null, "raman_active": true, "kinetic_energy": "F 100%"}, {"frequency_cm-1": 215, "symmetry": "Tu", "relative_intensity": 10, "raman_active": false, "kinetic_energy": "Co 52%, F 48%"}, {"frequency_cm-1": 270, "symmetry": "Au", "relative_intensity": null, "raman_active": false, "kinetic_energy": "F 95%"}, {"frequency_cm-1": 270, "symmetry": "Eg", "relative_intensity": null, "raman_active": true, "kinetic_energy": "F 100%", "motion": "stretches Co–F"}, {"frequency_cm-1": 289, "symmetry": "Tu", "relative_intensity": 4, "raman_active": false, "kinetic_energy": "Co 87%"}, {"frequency_cm-1": 333, "symmetry": "Tu", "relative_intensity": 100, "raman_active": false, "kinetic_energy": "F 66%, Co 34%", "motion": "stretches Co–F"}, {"frequency_cm-1": 341, "symmetry": "Tg", "relative_intensity": null, "raman_active": true, "kinetic_energy": "F 100%", "motion": "stretches Co–F"}, {"frequency_cm-1": 416, "symmetry": "Tu", "relative_intensity": 24, "raman_active": false, "kinetic_energy": "F 88%", "motion": "stretches Co–F"}, {"frequency_cm-1": 417, "symmetry": "Eu", "relative_intensity": null, "raman_active": false, "kinetic_energy": "F 88%", "motion": "stretches Co–F"}, {"frequency_cm-1": 449, "symmetry": "Tg", "relative_intensity": null, "raman_active": true, "kinetic_energy": "F 100%", "motion": "stretches Co–F"}]}, "ground_state": {"method": "r²SCAN+U", "program": "dft", "energy_above_hull_meV_per_atom": 25, "magnetic_order": "antiferromagnetic"}, "notes_on_the_results": {"notes": ["The Born charges, as means over directions and each element's atoms, are 2.30 for Co and −1.15 for F. A line's dipole needn't follow from the mean Born charges, since their principal values run from −1.36 to −0.73 for F. A flat surface's strongest phonon polariton, at which the permittivity is −1, lies at 475 cm⁻¹, and most of its motion is that of lines of higher frequency than the one at 333 cm⁻¹.", "The remaining notes are on the crystal's structure and ground state.", "The crystal lies 25 meV per atom above another structure of this formula, a measured one (COD 2103614) in space group P4_2/mnm."]}, "run_times": {"this_property": ["r²SCAN+U finite-difference Γ-point phonons with their ground state (12 atoms, 5×5×5 k-mesh, spin-polarised): 11 min on 16 vCPUs (AMD EPYC).", "r²SCAN+U single point with Berry-phase polarisation (12 atoms, 5×5×5 k-mesh, spin-polarised): 76 s on 4 vCPUs (AMD EPYC).", "r²SCAN+U single point with Berry-phase polarisation, 9 runs (12 atoms, 5×5×5 k-mesh, spin-polarised): 40 to 64 s each on 16 vCPUs (AMD EPYC), summing to 8.6 min.", "HSE06 single point (12 atoms, 3×3×3 k-mesh, spin-polarised): 84 s on 16 vCPUs (AMD EPYC).", "HSE06 DFPT permittivity and Born charges with their ground state (12 atoms, 3×3×3 k-mesh, spin-polarised): 5.4 min on 16 vCPUs (AMD EPYC).", "Together these used 7.0 vCPU-hours."]}}